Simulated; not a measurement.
{"formula": "KMnGa2(PO4)3·2H2O", "space_group": "C2/c", "property": "refractive index and optical absorption", "method": {"name": "r²SCAN+U by independent particles, moved to HSE06's gap, without excitons, local fields, phonons or spin–orbit coupling", "program": "dft", "known_error": "We have no test on magnets, and in our tests on 54 other crystals with direct gaps over 1.2 eV, it missed the refractive index measured below the gap by 3% on average."}, "notes": ["In a magnet one shift for all transitions is crude, and those within an ion's own shell, which colour many such crystals, are missing.", "The onsets share the error of HSE06's gap. We have no test on such salts of divalent manganese, and in our tests on ten ionic halides without moments, to which it gave 4 to 6 eV, HSE06 was 1.1 to 2.6 eV narrower than the measured band gap.", "The remaining notes are on the crystal's structure and ground state.", "In our tests on oxides of divalent Mn or Ni, the gap in r²SCAN with a U was mostly too narrow, by up to 1.8 eV.", "r²SCAN+U can choose the wrong magnetic order, or give one to a crystal that really has none."], "caution": "The crystal's structure or ground state is in some doubt; see the notes after the results.", "values": {"refractive_index_at_long_wavelengths": 1.59, "electronic_permittivity": 2.52, "refractive_index_at_589_nm": 1.6, "refractive_index_at_589_nm_by_polarisation": {"perpendicular to the ab plane": 1.58, "along a": 1.6, "along b": 1.61}, "birefringence_at_long_wavelengths": 0.028, "birefringence_at_589_nm": 0.028, "abbe_number": 72, "onset_of_direct_absorption_at_1_per_μm_eV": 6.41, "onset_above_band_gap_eV": 1.59, "onset_of_direct_absorption_at_10_per_μm_eV": 7.97, "direct_absorption_at_589_nm_per_μm": 0, "efficiency_of_an_ideal_solar_cell_0.5_μm_thick_by_direct_absorption_percent": 0.0}, "structure": {"cell": {"a": 13.552, "b": 10.124, "c": 8.869, "beta": 107.56}, "sites": [["K", "4e", 0, 0.1382, 0.25], ["Mn", "4e", 0, 0.7829, 0.25], ["Ga", "8f", 0.1693, 0.4264, 0.5683], ["H", "8f", 0.144, 0.2661, 0.0576], ["H", "8f", 0.1504, 0.1175, 0.0126], ["P", "4e", 0, 0.4966, 0.25], ["P", "8f", 0.2125, 0.1261, 0.6802], ["O", "8f", 0.0591, 0.4036, 0.3833], ["O", "8f", 0.0704, 0.4065, 0.6955], ["O", "8f", 0.1046, 0.0964, 0.6877], ["O", "8f", 0.1027, 0.1918, 1.0015], ["O", "8f", 0.204, 0.4081, 0.1607], ["O", "8f", 0.2299, 0.0432, 0.5447], ["O", "8f", 0.2341, 0.2732, 0.6591]], "relaxed_in": "r²SCAN+U (U = 1.7 eV on Mn)", "starting_structure": "a measured one from the Crystallography Open Database"}, "ground_state": {"method": "r²SCAN+U", "program": "dft", "energy_above_hull_meV_per_atom": 0, "magnetic_order": "ferromagnetic", "kind_of_order_is_decided_in_this_method": false}, "notes_on_the_results": {"notes": ["Every transition is moved up by 1.10 eV, which makes the least direct gap 4.82 eV, as in HSE06. That is also its band gap.", "The transition across r²SCAN+U's least direct gap, at Γ, is weak: its Kane energy 2|p|²/m is 0.04 eV, as a mean over polarisations. That is summed over the 2 transitions within about 0.03 eV of the lowest. The first transition at that point whose mean Kane energy is 1 eV or more lies 2.51 eV higher.", "Direct absorption that is under 1 per μm, but can still matter in a thick piece, begins at the least direct gap of 4.82 eV.", "Some polarisation reaches 1 per μm at 6.33 eV, and at 7.24 eV all of them do, a spread of 0.91 eV. The first polarisation lies at 20° from a and the last at 45° from c, 82° apart.", "The remaining notes are on the crystal's structure and ground state.", "The magnetic order is undecided, since the lowest states are too close to rank with confidence.", "The gap depends on the order: in r²SCAN+U and on the same k-points, another state, with opposed spins and no net moment, has a gap that is 0.07 eV wider."]}, "run_times": {"this_property": ["HSE06 single point with band energies (50 atoms, 12 k-points, bands at 3 k-points, spin-polarised): 92 s on 16 vCPUs (AMD EPYC).", "r²SCAN+U single point with independent-particle optics (50 atoms, 72 k-points, 300 bands, k·p interpolation between the k-points, spin-polarised): 2.5 min on 16 vCPUs (AMD EPYC).", "r²SCAN+U single point with independent-particle optics (50 atoms, 72 k-points, 1 k-point for the optics, 90 empty bands, spin-polarised): 1.9 min on 16 vCPUs (AMD EPYC).", "Together these used 95 vCPU-minutes."]}}